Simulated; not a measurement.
{"series": "Cu adatoms on θ-TaN(0001), with different endings", "what_changes": "the surface's ending", "about": "These values are gathered from the members' own records, and the series may have further members that aren't given here. A pair of members is compared in the methods that have both. The methods disagree on it if two put it in opposite orders, each by more than any stated margin, and it's otherwise too close to tell if one is within that margin. Signs are counted likewise. A percentage is null where the mean size is within the margin. Agreement between methods doesn't show that they're right.", "quantities": [{"quantity": "barrier for hopping, in the easiest direction, in eV", "methods_and_checks": ["Plane-wave PAW in the DFT code. Sites and paths were searched on a learned potential that was corrected to each member's first method, and were converged in every semilocal one, while any hybrid's values are single points. A barrier for hopping is the highest saddle on the lowest route that was found from the adatom's lowest site to a copy of it, less that site's energy. On flat faces, mostly of metals, r²SCAN+rVV10's barriers have a median error of 26% against 87 measurements, which misses our mark of 20%. Only 9 of them weren't on metals."], "members": [{"member": "bare θ-TaN(0001), ending in Ta", "note": "Its own record lists a doubt.", "rev-vdW-DF2": 0.174, "r²SCAN+rVV10": 0.181, "RPBE": 0.148}, {"member": "θ-TaN(0001), with a full layer of NH in the places of the next N", "note": "Its own record lists a doubt, and the adatom is only metastable on the surface. The search's lowest site opens no bond of the surface's caps. A separate start, with the atom inside one of the surface's bonds to H, ended with one N–H bond open, 0.11 eV lower in rev-vdW-DF2. So any barriers are those of a metastable adatom (though in r²SCAN+rVV10 the search's site stays the lower), and the barrier to that reaction wasn't calculated. Any adsorption energy in this series is that of the opened structure in rev-vdW-DF2 and RPBE, and otherwise the site's.", "rev-vdW-DF2": 0.336, "r²SCAN+rVV10": 0.464, "RPBE": 0.269}], "agreement": {"margin": 0.02, "all methods": {"on_each_member's_sign": {"agree": 2, "disagree": 0}, "on_each_pair's_order": {"agree": 1, "disagree": 0}}, "r²SCAN+rVV10 against rev-vdW-DF2": {"on_each_member's_sign": {"agree": 2, "disagree": 0}, "on_each_pair's_order": {"agree": 1, "disagree": 0}, "mean_difference": 0.0675, "mean_absolute_difference_as_percent_of_the_mean_size": 26.5, "mean_absolute_difference_in_changes_between_members_as_percent_of_their_mean_size": 74.7}, "RPBE against rev-vdW-DF2": {"on_each_member's_sign": {"agree": 2, "disagree": 0}, "on_each_pair's_order": {"agree": 1, "disagree": 0}, "mean_difference": -0.0465, "mean_absolute_difference_as_percent_of_the_mean_size": 18.2, "mean_absolute_difference_in_changes_between_members_as_percent_of_their_mean_size": 25.3}}}, {"quantity": "adsorption energy, in eV", "methods_and_checks": ["Plane-wave PAW in the DFT code. Sites and paths were searched on a learned potential that was corrected to each member's first method, and were converged in every semilocal one, while any hybrid's values are single points. An adsorption energy is from the clean slab and the free atom, and is negative where the atom binds. Against 26 measured adsorption energies of metal atoms, nearly all on metals, r²SCAN+rVV10's median error is 26% (0.53 eV; always guessing the measured median gives 15%), and it binds too strongly in 21. That misses our mark of 10%."], "members": [{"member": "bare θ-TaN(0001), ending in Ta", "note": "Its own record lists a doubt.", "rev-vdW-DF2": -3.752, "r²SCAN+rVV10": -4.173, "RPBE": -3.299}, {"member": "θ-TaN(0001), with a full layer of NH in the places of the next N", "note": "Its own record lists a doubt, and the adatom is only metastable on the surface. The search's lowest site opens no bond of the surface's caps. A separate start, with the atom inside one of the surface's bonds to H, ended with one N–H bond open, 0.11 eV lower in rev-vdW-DF2. So any barriers are those of a metastable adatom (though in r²SCAN+rVV10 the search's site stays the lower), and the barrier to that reaction wasn't calculated. Any adsorption energy in this series is that of the opened structure in rev-vdW-DF2 and RPBE, and otherwise the site's.", "rev-vdW-DF2": -1.659, "r²SCAN+rVV10": -2.009, "RPBE": -1.165}], "agreement": {"margin": 0.02, "all methods": {"on_each_member's_sign": {"agree": 2, "disagree": 0}, "on_each_pair's_order": {"agree": 1, "disagree": 0}}, "r²SCAN+rVV10 against rev-vdW-DF2": {"on_each_member's_sign": {"agree": 2, "disagree": 0}, "on_each_pair's_order": {"agree": 1, "disagree": 0}, "mean_difference": -0.386, "mean_absolute_difference_as_percent_of_the_mean_size": 14.2, "mean_absolute_difference_in_changes_between_members_as_percent_of_their_mean_size": 3.4}, "RPBE against rev-vdW-DF2": {"on_each_member's_sign": {"agree": 2, "disagree": 0}, "on_each_pair's_order": {"agree": 1, "disagree": 0}, "mean_difference": 0.473, "mean_absolute_difference_as_percent_of_the_mean_size": 17.5, "mean_absolute_difference_in_changes_between_members_as_percent_of_their_mean_size": 2.0}}}]}